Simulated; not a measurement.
{"formula": "SrBiO3", "space_group": "P2_1/c", "property": "Seebeck coefficient against doping and temperature", "of": {"carriers": "electrons"}, "method": {"name": "Boltzmann equation at a constant relaxation time, on HSE06's bands with spin–orbit coupling, as our own script fitted them to its levels and r²SCAN's", "program": "The DFT code and BoltzTraP2 26.3.1", "known_error": "In our tests on 16 doped crystals with gaps under 1 eV in r²SCAN, it missed 66 measured coefficients by 20 μV/K in the median, and nine in ten by under 70."}, "notes": ["BoltzTraP2 interpolated the bands from 503 k-points that symmetry leaves distinct, and misses further points near the edges by about 3 meV.", "Each mass is that of one parabolic band with as many electrons and the same conductivity or Seebeck coefficient. Those are of the electrons alone, and count the undoped crystal's own among them.", "The values without an axis are for grains of all orientations side by side. In so low a symmetry the axes are the conductivity's principal ones, which are found anew at each doping and temperature.", "While one sign of carrier conducts, the coefficient depends on how the relaxation time changes with energy, and not on its length. The second set of values has scattering in proportion to the density of states, which in doped crystals missed measurements by more, nearly always falling short, and sometimes had the wrong sign.", "Doping only moves the Fermi level in the static crystal's bands, which is crude at 10²¹ per cm³. Phonon drag and polarons are left out, and whether the crystal can be so doped or so heated isn't calculated.", "The remaining notes are on the crystal's structure and ground state.", "With spin–orbit coupling a gap in r²SCAN is usually too narrow, so it needn't be nearer the real one than the gap without."], "caution": "Some of these results are doubtful; see the notes after them.", "structure": {"cell": {"a": 5.948, "b": 6.128, "c": 10.362, "beta": 124.94}, "sites": [["Sr", "4e", 0.2365, 0.0502, 0.7507], ["Bi", "2a", 0, 0, 0], ["Bi", "2d", 0.5, 0, 0.5], ["O", "4e", 0.1298, 0.2154, 0.4413], ["O", "4e", 0.2344, 0.6932, 0.4476], ["O", "4e", 0.3419, 0.0417, 0.2376]], "relaxed_in": "r²SCAN", "starting_structure": "a measured one from the Crystallography Open Database"}, "values": {"net_doping_per_cm3": [1e+18, 1e+19, 1e+20, 1e+21], "seebeck_coefficient_microvolt_per_K": {"300 K": [-366, -181, -71, -33], "600 K": [-478, -286, -140, -63], "900 K": [-537, -367, -200, -89]}, "seebeck_coefficient_with_scattering_by_density_of_states_microvolt_per_K": {"300 K": [-312, -133, -17, -8], "600 K": [-400, -208, -54, -14], "900 K": [-455, -265, -95, -21]}, "seebeck_coefficient_by_axis_microvolt_per_K": {"best conducting": {"300 K": [-364, -178, -69, -31], "600 K": [-472, -281, -135, -61], "900 K": [-534, -360, -194, -86]}, "second": {"300 K": [-370, -184, -72, -36], "600 K": [-482, -290, -144, -68], "900 K": [-532, -373, -206, -95]}, "third": {"300 K": [-365, -180, -75, -32], "600 K": [-481, -290, -144, -60], "900 K": [-547, -371, -202, -85]}}, "conductivity_over_relaxation_time_1e18_per_ohm_m_s": {"300 K": [0.075, 0.74, 6.6, 53], "600 K": [0.07, 0.69, 6.4, 51], "900 K": [0.068, 0.65, 6.1, 49]}, "conductivity_over_relaxation_time_by_axis_1e18_per_ohm_m_s": {"best conducting": {"300 K": [0.1, 0.98, 8.3, 61], "600 K": [0.091, 0.89, 8.0, 59], "900 K": [0.085, 0.81, 7.5, 57]}, "second": {"300 K": [0.068, 0.67, 6.2, 54], "600 K": [0.065, 0.64, 6.1, 53], "900 K": [0.065, 0.61, 5.9, 51]}, "third": {"300 K": [0.058, 0.57, 5.2, 43], "600 K": [0.055, 0.54, 5.1, 42], "900 K": [0.054, 0.52, 4.9, 39]}}, "undoped_seebeck_coefficient_microvolt_per_K": {"600 K": -296, "900 K": -204}, "undoped_seebeck_coefficient_with_scattering_by_density_of_states_microvolt_per_K": {"600 K": -845, "900 K": -556}, "undoped_seebeck_coefficient_by_axis_microvolt_per_K": {"best conducting": {"600 K": -357, "900 K": -260}, "second": {"600 K": -58, "900 K": -61}, "third": {"600 K": -579, "900 K": -333}}, "undoped_conductivity_over_relaxation_time_1e18_per_ohm_m_s": {"600 K": 0.00032, "900 K": 0.017}, "undoped_conductivity_over_relaxation_time_by_axis_1e18_per_ohm_m_s": {"best conducting": {"600 K": 0.00039, "900 K": 0.02}, "second": {"600 K": 0.00035, "900 K": 0.019}, "third": {"600 K": 0.00021, "900 K": 0.012}}, "undoped_carriers_of_each_sign_per_cm3": {"600 K": 3100000000000000.0, "900 K": 1.8e+17}, "fermi_level_above_the_conduction_band_bottom_eV": {"300 K": [-0.04, 0.03, 0.18, 0.49], "600 K": [-0.15, -0.02, 0.16, 0.48], "900 K": [-0.28, -0.1, 0.12, 0.46]}, "conductivity_mass_in_electron_masses": {"300 K": [0.37, 0.38, 0.43, 0.53], "600 K": [0.4, 0.41, 0.44, 0.55], "900 K": [0.43, 0.44, 0.46, 0.57]}, "seebeck_mass_in_electron_masses": {"300 K": [0.37, 0.38, 0.53, 1.1], "600 K": [0.44, 0.45, 0.6, 1.1], "900 K": [0.57, 0.58, 0.69, 1.0]}, "highest_power_factor_over_relaxation_time_1e10_W_per_m_K2_s": {"300 K": 5.9, "600 K": 21, "900 K": 40}, "doping_at_that_power_factor_per_cm3": {"300 K": 7e+20, "600 K": 7e+20, "900 K": 7e+20}, "seebeck_coefficient_at_that_power_factor_microvolt_per_K": {"300 K": -38, "600 K": -73, "900 K": -102}, "with_a_coefficient_of_at_least_100_microvolt_per_K": {"highest_power_factor_over_relaxation_time_1e10_W_per_m_K2_s": {"300 K": 2.6, "600 K": 18}, "doping_at_that_power_factor_per_cm3": {"300 K": 4e+19, "600 K": 3e+20}, "seebeck_coefficient_at_that_power_factor_microvolt_per_K": {"300 K": -101, "600 K": -100}}, "gap_of_these_bands_eV": 1.06}, "ground_state": {"method": "r²SCAN", "program": "dft", "energy_above_hull_meV_per_atom": 0, "magnetic_order": "none"}, "notes_on_the_results": {"notes": ["The bands are r²SCAN's, corrected by a fit to HSE06's own levels at 36 k-points. Near the edges the fit misses a point that is left out of it by about 3 meV, on average.", "The bands have a gap of 1.06 eV, against a gap of 0.62 eV in r²SCAN with spin–orbit coupling.", "Within 0.3 eV of their bottom, the conduction bands have minima at the zone-boundary point k = (0.5, 0, 0) (one valley), at the zone-boundary point k = (0.5, 0, 0) (one valley, 0.17 eV higher) and at the zone-boundary point k = (0, 0.5, 0.5) (one valley, 0.26 eV higher). Here k is in the reciprocal axes of the conventional cell. Valleys with a barrier of under 15 meV between them count as one.", "The undoped crystal's own electrons and holes change the coefficient by 10 μV/K or more up to 10¹⁸ per cm³ at 900 K, and the second set's often at heavier doping and lower temperature too. Those values hang on the gap, and on giving electrons and holes the same relaxation time.", "The undoped values hang on the gap, and the coefficient above all on the assumption that electrons and holes have the same relaxation time. At 600 K they hold only for a perfect crystal, since a real one's defects can outnumber so few carriers. At 600 K the coefficient can be tens of μV/K off, since the sums count no state over 18 kT from the Fermi level. At 300 K the gap is too wide for the sums to give them.", "The highest power factor is sought among the dopings of 10¹⁷ to 10²¹ per cm³ that give the coefficient the carriers' own sign, and leave the Fermi level within 0.5 eV of the gap. At 300 and 600 K its coefficient is under 100 μV/K in size, so the carriers' own conduction of heat would leave a poor thermoelectric.", "The remaining notes are on the crystal's structure and ground state.", "Learned potentials relaxed some other structures of this formula and put them higher, and DFT didn't calculate them, so one may still be lower.", "At its size, the gap in r²SCAN is typically 20 to 40% too narrow, by our tests, and can be under half the real one."]}, "run_times": {"this_property": ["r²SCAN+SOC single point with band energies, 10 runs (20 atoms, 75 k-points): from 55 s (bands at 6 k-points) to 3.6 min (bands at 88 k-points) on 16 vCPUs (AMD EPYC), summing to 24 min.", "Gaussian-process model of a hybrid's correction to the bands, 3 runs: 1 to 3 s each on 4 vCPUs (AMD EPYC), summing to 6 s.", "HSE06+SOC single point with band energies, 3 runs (20 atoms, 12 k-points, light settings): from 6.3 min (bands at 9 k-points) to 17 min (bands at 12 k-points) on 32 vCPUs (AMD EPYC), summing to 38 min.", "BoltzTraP2, band interpolation and Boltzmann transport (20 atoms, 4 bands, 503 irreducible k-points): 4 s on 4 vCPUs (AMD EPYC).", "BoltzTraP2, band interpolation and search for valleys (20 atoms, 4 bands, 503 irreducible k-points): 4 s on 4 vCPUs (AMD EPYC).", "Together these used 27 vCPU-hours."]}}